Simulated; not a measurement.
{"what": "The passage of one Cr atom through monolayer 1H-WS₂ with one S vacancy in the upper face.", "series": ["Metals through monolayer 1H-WS₂ with one S vacancy in the upper face (the metal changes)", "Cr through openings in monolayer 1H-WS₂ (the opening changes)", "Cr through sheets with one chalcogen vacancy in the upper face (the sheet changes)"], "method": "Plane-wave PAW DFT in our DFT code, with a smooth cutoff about 480 eV, Gaussian smearing of 0.01 eV, a dipole correction and a search for lower electronic states at each minimum and top. Structures, and every value that names no other method, are from r²SCAN+rVV10 on Γ alone, at its own lattice constant. The values of HSE06+rVV10, rev-vdW-DF2, RPBE are single points at those structures, and not their own minima or saddles. HSE06's rVV10 has our DFT code's own fitted damping. RPBE has no dispersion. Each value under energies includes the change that r²SCAN+rVV10 gave on a Γ-centred 3×3 k-mesh. The periodic cell is neutral, with one guest, and the sheet free-standing, with no substrate, metal film or field. Energies are static, with no zero-point or thermal terms, and with collinear spin and no spin–orbit coupling.", "search": "The learned potential PET-MAD-S 1.6 proposed the structures: it dropped the atom on up to ten spots of each face (or of one, where they're alike) and put it at 16 random places in the sheet, all within 2.4 Å of the defect's middle, and relaxed 14 ways through, of which 2 had their minima relaxed in DFT. The minima and tops given here were then relaxed in r²SCAN+rVV10, with every atom free and the cell fixed, the tops by a climbing elastic band. The atom was also dropped into the widest channel in r²SCAN+rVV10 itself. The path is the lowest over all those hops, which may be joined through copies by symmetry. Hops that looked far lower than the highest weren't climbed. No path was tried on which the atom stays behind in place of one of the sheet's, so a lower route may exist.", "lab_check": "The barriers are unchecked, as we found no measured one for a metal's passage through a known opening. Against related measurements, mostly on supported sheets or bulk crystals, r²SCAN+rVV10 missed two of our marks. Taking a top under the free atom's energy plus 0.3 eV as passable, it gave 4 of 5 reported outcomes (3 of them inferred with DFT's help), but not the only one that was blocked, Au at bilayer silica. For K on graphene it gave a binding 46% (0.46 eV) stronger, and a height just over 7% lower, than those on graphite, against marks of 25% and 7%. It met our marks on 6 bond lengths in graphene's holes (1.2% off on average; 4 are EXAFS fits of N-doped carbon powders) and on adatoms' sites and magnetism (5 of 6 right, but not Co's site).", "known_errors": "The search can miss a lower path or minimum. A second one, with other random starts and twice the effort, moved 5 of 58 random cases' barriers by over 0.1 eV: one down by 0.4 eV (53%), and four up by 8 to 14%. Another learned potential led DFT to a barrier over 0.1 eV lower in 2 of 27 (by 4 to 5%), and to such a deeper minimum in 1 of 28 (by 7% of its binding). Cells about twice as large moved 10 barriers by 0.05 eV on average (1.5% of their mean, but 45% of the smallest), and their binding energies by up to 7%, though the cases that depend most on the k-mesh weren't among them. In 4 cases VASP, on the same structures, differed by up to 0.02 eV in the barrier (at most 8%) and up to 0.13 eV in the binding energy (29% of that one).", "definitions": "A minimum counts if the guest has pulled none of the sheet's atoms from its place and lies within 3.2 Å of the defect's axis, or else only where no other was found. A landing is the lowest such one that an atom dropped from that side relaxed into, which can lie within the sheet, or at which the proposed paths stopped at over 2.1 Å from the middle on that side, if the way from there has the same top. A barrier is the path's top over that landing, so it leaves out the energy to get away again afterwards. The binding energy is the free atom's and the empty sheet's, less that of the deepest minimum that counts, which needn't lie on the path. A height is over the sheet's middle plane, as that lies about the atom. The solid metal is antiferromagnetic bcc Cr.", "empty_sheet": {"cell": "W27S53", "unstrained_lattice_constant_A": 3.17, "faces_are_alike": false, "widest_straight_channel_radius_to_the_nuclei_A": 1.76, "cell_moment_muB": {"r²SCAN+rVV10": 0.0, "HSE06+rVV10": 0.0, "rev-vdW-DF2": 0.0, "RPBE": 0.0}, "highest_filled_and_lowest_empty_level_from_the_upper_vacuum_eV": {"r²SCAN+rVV10": [-5.93, -4.42], "HSE06+rVV10": [-6.2, -4.24]}, "about": "This is the lowest form that was found from starts near the plain cut. One whose atoms have hopped to other sites could be lower.", "largest_move_as_the_opening_relaxed_A": 0.14}, "free_atom_moment_muB": {"r²SCAN+rVV10": 6.0, "HSE06+rVV10": 6.0, "rev-vdW-DF2": 6.0, "RPBE": 6.0}, "outcome": "In r²SCAN+rVV10 the cell's moment is 4 μB at the upper landing and 0 at the top, so the barrier assumes that the spin changes freely on the way.", "energies": {"barrier_from_above_eV": {"r²SCAN+rVV10": 4.58, "HSE06+rVV10": 5.44, "rev-vdW-DF2": 3.74, "RPBE": 4.29}, "barrier_from_below_eV": {"r²SCAN+rVV10": 3.31, "HSE06+rVV10": 4.17, "rev-vdW-DF2": 2.41, "RPBE": 3.02}, "binding_energy_eV": {"r²SCAN+rVV10": 2.68, "HSE06+rVV10": 2.7, "rev-vdW-DF2": 2.7, "RPBE": 2.08}, "top_over_the_free_atom_eV": {"r²SCAN+rVV10": 1.9, "HSE06+rVV10": 2.75, "rev-vdW-DF2": 1.04, "RPBE": 2.21}, "deepest_minimum_over_the_solid_metal_eV": {"r²SCAN+rVV10": 1.07}, "top_over_the_solid_metal_eV": {"r²SCAN+rVV10": 5.65}, "deepest_minimum_over_an_adatom_on_the_perfect_sheet_eV": {"r²SCAN+rVV10": -1.64, "HSE06+rVV10": -1.87, "rev-vdW-DF2": -1.63, "RPBE": -1.54}, "top_over_an_adatom_on_the_perfect_sheet_eV": {"r²SCAN+rVV10": 2.94, "HSE06+rVV10": 3.58, "rev-vdW-DF2": 2.11, "RPBE": 2.75}}, "agreement": {"barrier_from_above": "The 4 functionals span 1.70 eV (37% of r²SCAN+rVV10's value), and agree on the sign.", "binding_energy": "The 4 functionals span 0.62 eV (23% of r²SCAN+rVV10's value), and agree on the sign.", "top_over_the_free_atom": "The 4 functionals span 1.71 eV (90% of r²SCAN+rVV10's value), and agree on the sign."}, "rates": {"about": "log₁₀ of the passages a second of an atom at the upper landing, by Arrhenius's law with an assumed, and not calculated, attempt frequency of 10¹³ per second. It leaves out getting away on the far side, and the atom's leaving by easier ways.", "at_100_C": {"r²SCAN+rVV10": -48.9, "HSE06+rVV10": -60.5, "rev-vdW-DF2": -37.5, "RPBE": -44.9, "spread_in_decades": 23.0}, "at_400_C": {"r²SCAN+rVV10": -21.3, "HSE06+rVV10": -27.7, "rev-vdW-DF2": -15.0, "RPBE": -19.1, "spread_in_decades": 12.7}}, "landing_from_above": {"height_A": 2.09, "nearest_neighbours_A": {"W": [2.72, 2.72, 2.88]}, "guest_hirshfeld_moment_muB": 4.06, "guest_bader_charge_e": 0.73, "largest_move_of_a_sheet_atom_A": 0.1, "cell_moment_muB": {"r²SCAN+rVV10": 4.0, "HSE06+rVV10": 4.0, "rev-vdW-DF2": 4.0, "RPBE": 4.0}, "highest_filled_and_lowest_empty_level_from_the_upper_vacuum_eV": {"r²SCAN+rVV10": [-5.07, -4.48], "HSE06+rVV10": [-5.31, -4.27]}}, "landing_from_below": {"height_A": -3.05, "nearest_neighbours_A": {"S": [2.4, 2.41, 2.41], "W": [3.02]}, "guest_hirshfeld_moment_muB": 4.46, "guest_bader_charge_e": 0.87, "largest_move_of_a_sheet_atom_A": 0.1, "cell_moment_muB": {"r²SCAN+rVV10": 6.0, "HSE06+rVV10": 6.0, "rev-vdW-DF2": 6.0, "RPBE": 6.0}, "highest_filled_and_lowest_empty_level_from_the_upper_vacuum_eV": {"r²SCAN+rVV10": [-4.88, -4.29], "HSE06+rVV10": [-5.15, -4.13]}}, "top_of_the_path": {"height_A": -0.19, "nearest_neighbours_A": {"W": [2.25, 2.27, 2.29], "S": [2.29, 2.31, 2.33, 2.34, 2.35]}, "guest_hirshfeld_moment_muB": 0.13, "guest_bader_charge_e": 0.76, "sheet_bonds_opened": ["S–W from 2.39 to 2.97 Å"], "largest_move_of_a_sheet_atom_A": 0.5, "cell_moment_muB": {"r²SCAN+rVV10": 0.0, "HSE06+rVV10": 0.0, "rev-vdW-DF2": 0.0, "RPBE": 0.0}, "highest_filled_and_lowest_empty_level_from_the_upper_vacuum_eV": {"r²SCAN+rVV10": [-5.2, -4.6], "HSE06+rVV10": [-5.43, -4.4]}, "energy_of_bending_the_sheet_alone_eV": 5.13}, "path": {"about": "From above to below, in r²SCAN+rVV10, without the finer mesh. Energies count from the landing from above, and the images' include the smearing's entropy.", "steps": [{"minimum_eV": 0.0, "height_A": 2.09, "nearest_neighbours_A": {"W": [2.72, 2.72, 2.88]}}, {"hop": "climbed", "top_eV": 3.93, "images_height_A": [2.09, 2.08, 1.65, 0.94, 0.45, 0.14], "images_eV": [0.0, 0.01, 0.89, 2.45, 3.93, 3.75], "images_cell_moment_muB": [4.0, 4.0, 4.0, 0.0, 0.0, 0.0]}, {"minimum_eV": 3.75, "height_A": 0.14, "nearest_neighbours_A": {"W": [2.22, 2.22, 2.34], "S": [2.29, 2.33, 2.33, 2.53, 2.53]}}, {"hop": "climbed", "top_eV": 4.52, "images_height_A": [0.14, -0.19, -0.49, -1.01, -0.89, -0.55, -0.31, -0.42, -0.31], "images_eV": [3.75, 4.52, 4.29, 4.18, 3.64, 3.08, 2.88, 2.76, 2.9], "images_cell_moment_muB": [0.0, 0.0, 0.0, 2.0, 2.0, 2.0, 0.0, 0.0, 0.0], "its_dips_relaxed": [{"minimum_eV": 2.71, "height_A": -0.39, "nearest_neighbours_A": {"S": [2.26, 2.28, 2.3, 2.33], "W": [2.4, 3.02, 3.03, 3.05]}}]}, {"minimum_eV": 2.9, "height_A": -0.31, "nearest_neighbours_A": {"S": [2.23, 2.25, 2.32, 2.35, 2.47], "W": [2.3, 2.82, 2.96, 2.98]}}, {"hop": "climbed", "top_eV": 3.26, "images_height_A": [-0.31, -0.2, -0.36, -0.31, -0.42, -0.8, -1.24, -1.62], "images_eV": [2.9, 3.09, 2.87, 2.89, 3.0, 3.26, 2.73, 2.36], "images_cell_moment_muB": [0.0, 0.0, 0.0, 0.0, 2.0, 2.0, 2.0, 2.0], "its_dips_relaxed": [{"minimum_eV": 2.71, "height_A": -0.39, "nearest_neighbours_A": {"S": [2.26, 2.28, 2.3, 2.33], "W": [2.4, 3.02, 3.03, 3.05]}}]}, {"minimum_eV": 2.36, "height_A": -1.62, "nearest_neighbours_A": {"S": [2.16, 2.16, 2.31], "W": [2.22, 3.19, 3.19]}}, {"hop": "climbed", "top_eV": 2.73, "images_height_A": [-1.62, -1.9, -2.3, -2.73, -3.05], "images_eV": [2.36, 2.52, 2.73, 1.53, 1.27], "images_cell_moment_muB": [2.0, 2.0, 2.0, 4.0, 6.0]}, {"minimum_eV": 1.27, "height_A": -3.05, "nearest_neighbours_A": {"S": [2.4, 2.41, 2.41], "W": [3.02]}}], "crosses_this_far_from_the_axis_A": 1.6, "higher_paths_tops_eV": [5.11]}, "structures": {"about": "Cartesian positions in Å, from r²SCAN+rVV10, of the guest and of 24 of the sheet's atoms about its way.", "cell": [[14.265, 8.236, 0.0], [-14.265, 8.236, 0.0], [0.0, 0.0, 17.0]], "empty": ["W 3.14 -1.81 -0.03", "W 1.51 0.87 -0.09", "S 3.07 0.00 1.52", "S 3.16 0.02 -1.60", "W -1.51 0.87 -0.09", "S 0.00 0.00 -1.70", "W -3.16 3.64 0.00", "S -1.54 2.66 1.52", "S -1.60 2.73 -1.60", "W 0.00 3.63 -0.03", "S 1.54 2.66 1.52", "S 1.60 2.73 -1.60", "S 0.00 5.45 1.56", "S 0.00 5.49 -1.56", "W 3.16 3.64 0.00", "W -3.14 -1.81 -0.03", "S -1.54 -2.66 1.52", "S -1.56 -2.75 -1.60", "W 0.00 -1.75 -0.09", "S 1.54 -2.66 1.52", "S 1.56 -2.75 -1.60", "W -4.73 0.92 0.01", "S -3.07 0.00 1.52", "S -3.16 0.02 -1.60"], "landing_from_above": ["Cr 0.00 0.29 1.99", "W 3.17 -1.82 -0.04", "W 1.60 0.87 -0.12", "S 3.11 -0.01 1.52", "S 3.22 -0.01 -1.63", "W -1.60 0.87 -0.13", "S 0.00 0.01 -1.68", "W -3.16 3.64 0.00", "S -1.54 2.64 1.52", "S -1.59 2.77 -1.62", "W 0.00 3.63 -0.03", "S 1.54 2.64 1.52", "S 1.59 2.77 -1.61", "S 0.00 5.45 1.56", "S 0.00 5.50 -1.55", "W 3.16 3.64 0.00", "W -3.17 -1.82 -0.04", "S -1.55 -2.65 1.54", "S -1.57 -2.74 -1.59", "W 0.00 -1.74 -0.06", "S 1.55 -2.65 1.54", "S 1.57 -2.74 -1.59", "W -4.75 0.91 -0.01", "S -3.11 -0.01 1.52", "S -3.22 -0.01 -1.63"], "landing_from_below": ["Cr 1.62 0.94 -3.16", "W 3.14 -1.82 -0.04", "W 1.57 0.90 -0.14", "S 3.08 0.02 1.49", "S 3.24 -0.02 -1.65", "W -1.54 0.84 -0.09", "S -0.03 -0.02 -1.71", "W -3.16 3.64 0.01", "S -1.54 2.64 1.52", "S -1.60 2.72 -1.60", "W -0.01 3.63 -0.04", "S 1.55 2.66 1.49", "S 1.60 2.81 -1.65", "S 0.00 5.44 1.56", "S -0.01 5.50 -1.56", "W 3.18 3.66 -0.02", "W -3.16 -1.82 -0.03", "S -1.55 -2.66 1.54", "S -1.58 -2.76 -1.60", "W -0.05 -1.75 -0.08", "S 1.52 -2.65 1.52", "S 1.56 -2.75 -1.59", "W -4.74 0.91 0.01", "S -3.08 -0.02 1.54", "S -3.19 0.01 -1.60"], "top_of_the_path": ["Cr 0.00 1.86 -0.30", "W 3.27 -1.93 0.00", "W 1.78 0.46 0.04", "S 3.27 -0.17 1.70", "S 3.27 -0.10 -1.62", "W -1.97 0.77 -0.19", "S -0.04 -0.01 -1.61", "W -3.17 3.68 -0.08", "S -1.49 2.65 1.34", "S -1.59 2.80 -1.72", "W 0.02 4.12 -0.11", "S 1.47 2.59 1.38", "S 1.55 2.90 -1.64", "S 0.00 5.66 1.63", "S -0.01 5.80 -1.70", "W 3.16 3.67 -0.02", "W -3.19 -1.84 -0.02", "S -1.50 -2.64 1.54", "S -1.55 -2.74 -1.55", "W 0.14 -1.82 -0.03", "S 1.63 -2.72 1.58", "S 1.64 -2.80 -1.57", "W -4.82 0.88 -0.05", "S -3.24 -0.05 1.58", "S -3.40 -0.15 -1.77"]}, "run_times": ["relaxation with r²SCAN+rVV10 in our DFT code (3 atoms): 5 s on 8 vCPUs (AMD EPYC).", "starting structures, relaxed by the learned potential PET-MAD-S 1.6 (80 atoms): 53 s on 4 vCPUs (AMD EPYC).", "r²SCAN+rVV10 relaxations in our DFT code, with searches for lower electronic states, 29 runs (80 to 81 atoms): 63 to 1,290 s each on 16 vCPUs (AMD EPYC, Intel Xeon).", "a search for resting places and paths, by the learned potential PET-MAD-S 1.6 (81 atoms): 2,528 s on 8 vCPUs (AMD EPYC).", "r²SCAN+rVV10 climbing elastic band in our DFT code, with a search for lower electronic states at its top, 7 runs (81 atoms): 928 to 3,382 s each on 16 vCPUs (AMD EPYC).", "single points in our DFT code, with searches for lower electronic states, by r²SCAN+rVV10, rev-vdW-DF2, RPBE, 5 runs (1 to 81 atoms): 35 to 763 s each on 16 vCPUs (AMD EPYC).", "HSE06+rVV10 single point in our DFT code, started from r²SCAN+rVV10's, with searches for lower electronic states, 5 runs (1 to 81 atoms): 17 to 48 s each on one H200.", "single points in our DFT code, with searches for lower electronic states, by r²SCAN+rVV10 (80 atoms): 129 s on 16 vCPUs (AMD EPYC).", "r²SCAN+rVV10 relaxation of the solid metal in our DFT code (2 atoms): 10 s on 8 vCPUs (AMD EPYC)."]}